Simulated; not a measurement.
{"formula": "C14H12Br2O2", "space_group": "C2/c", "property": "relaxed structure and formation energy", "method": {"name": "r²SCAN+rVV10", "program": "dft", "known_error": "On molecular and organic crystals with hydrogen in our tests, none with a Hubbard U, it put 14 formation energies 0.1 eV per atom below their measured enthalpies, and made volumes 5% too small, on average. Its competing phases and elements may have used any of our builds. Put on one zero, their energies agreed within 0.13 meV per atom in nine of ten, but about one magnetic run in fifty ended in another state."}, "notes": ["The hull is built from a list of measured and predicted phases of these elements, in the same method. Most of those were relaxed by a learned potential and then loosely by DFT, which in a few left the potential's cell as it was.", "The formation energy leaves out zero-point energy, which matters with so much hydrogen.", "The cohesive energy is relative to free atoms, and not to free molecules.", "An organic compound can lie far above the hull and still keep, since its bonds change only over high barriers.", "The groups are judged by their atoms' distances, and leave out bonds to metals.", "A label such as C1 counts that element's sites, in the structure's order.", "The formation energy is relative to graphite, H₂ molecules, O₂ molecules and solid Br₂.", "Our list of phases has no other structure of this formula, so none was compared.", "In a crystal of molecules, the gap in r²SCAN+rVV10 was typically 35 to 45% narrower than by G₀W₀ in our tests."], "values": {"formation_energy_eV_per_atom": -0.107, "energy_above_hull_meV_per_atom": 233, "cohesive_energy_eV_per_atom": 4.93, "band_gap_eV": 4.05, "gap_is_direct": false, "least_direct_gap_eV": 4.06, "density_g_per_cm3": 1.91, "volume_Å3_per_atom": 10.77, "magnetic_order": "none", "covalent_groups_of_non_metals_per_formula_unit": {"C14H12Br2O2": 1}, "dimensions_of_bonding": 0, "is_polar": false, "nearest_neighbours_Å": {"C–H": 1.08, "C–O": 1.36, "C–C": 1.38, "C–Br": 1.9}, "neighbours": {"C1": "2 H at 1.09 and 1.10 Å (109° apart), 1 O at 1.43 Å and 1 C at 1.50 Å (O–C–C 109°)", "C2": "1 O at 1.36 Å and 2 C at 1.40 Å", "C3, C4, C5 and C7": "1 H at 1.08 Å and 2 C at 1.38 to 1.40 Å (C–C–C 118 to 121°)", "C6": "2 C at 1.38 and 1.39 Å (123° apart) and 1 Br at 1.90 Å", "H1, H2, H3, H4, H5 and H6": "1 C at 1.08 to 1.10 Å", "O": "2 C at 1.36 and 1.43 Å (117° apart)", "Br": "1 C at 1.90 Å"}, "lowest_mixture_of_other_formulas": [{"formula": "C", "share_of_atoms": 0.417}, {"formula": "(H3O)Br", "space_group": "R3m", "share_of_atoms": 0.333, "formation_energy_eV_per_atom": -0.827, "structure_is_from": "the Materials Project"}, {"formula": "CH4", "space_group": "I-43m", "share_of_atoms": 0.25, "formation_energy_eV_per_atom": -0.258, "structure_is_from": "the Materials Project"}], "energy_above_that_mixture_meV_per_atom": 233}, "structure": {"cell": {"a": 27.329, "b": 5.689, "c": 8.55, "beta": 103.44}, "sites": [["C", "8f", 0.0256, 0.0029, 0.2327], ["C", "8f", 0.0743, 0.233, 0.0939], ["C", "8f", 0.0783, 0.434, 0.0037], ["C", "8f", 0.1149, 0.0786, 0.1392], ["C", "8f", 0.1233, 0.4814, 0.9615], ["C", "8f", 0.1593, 0.1327, 0.0933], ["C", "8f", 0.1646, 0.3317, 0.0058], ["H", "8f", 0.031, 0.1624, 0.673], ["H", "8f", 0.046, 0.4512, 0.4676], ["H", "8f", 0.0548, 0.0173, 0.3442], ["H", "8f", 0.1129, 0.0793, 0.7077], ["H", "8f", 0.1268, 0.3617, 0.3931], ["H", "8f", 0.1996, 0.3705, 0.9729], ["O", "8f", 0.0291, 0.198, 0.131], ["Br", "8f", 0.2141, 0.0795, 0.6539]], "relaxed_in": "r²SCAN+rVV10", "before_relaxation": {"source": "a measured one from the Crystallography Open Database", "space_group": "C2/c", "cell": {"a": 27.323, "b": 5.852, "c": 8.915, "beta": 103.6}, "sites": [["C", "8f", 0.0256, 0.0124, 0.2337], ["C", "8f", 0.0745, 0.2325, 0.0964], ["C", "8f", 0.0775, 0.4236, 0.0066], ["C", "8f", 0.1151, 0.0842, 0.1382], ["C", "8f", 0.1213, 0.4658, 0.9608], ["C", "8f", 0.1582, 0.1335, 0.0889], ["C", "8f", 0.1622, 0.3212, 0.0015], ["H", "8f", 0.0309, 0.1288, 0.6828], ["H", "8f", 0.0502, 0.478, 0.4777], ["H", "8f", 0.0511, 0.0236, 0.3295], ["H", "8f", 0.1133, 0.0448, 0.6977], ["H", "8f", 0.1234, 0.4058, 0.4012], ["H", "8f", 0.1917, 0.3508, 0.9702], ["O", "8f", 0.0294, 0.202, 0.137], ["Br", "8f", 0.2134, 0.0724, 0.6452]]}}, "measured": ["Measured at an unlisted temperature: a = 27.323 Å, b = 5.852 Å, c = 8.915 Å and β = 103.60° (Teng et al., Zeitschrift für Kristallographie - New Crystal Structures, 2019; COD 8105981). The relaxed volume is 6.7% smaller. In the measured cell, the relaxed fractional coordinates put every atom but H within 0.11 Å of its measured place, and every H within 0.29 Å. A measured place of H is often rough, above all where it was found with X-rays, which hardly see H and put it too near the atom that it is bonded to."], "notes_on_the_results": {"notes": ["DFT reaches this structure both by itself and after a learned potential has taken the relaxation's first steps. No distortion of lower symmetry was looked for, except any that an order of spins or orbitals brings, so the crystal may be unstable against one.", "Its volume ends 7% smaller than in the measured structure from which it began. The calculation leaves out thermal and zero-point expansion.", "The strongest bonds, judged by their lengths, form separate C₁₄H₁₂O₂Br₂ groups, and the shortest contact between those is H–O at 2.49 Å. Between atoms other than H it is O–O at 3.31 Å.", "No moments survive from a start with parallel spins.", "The band gap is indirect, from a point near k = (0.63, 0.37, −0.4) to a point near k = (1, 0.27, 0). The least direct gap lies at a point near k = (1, 0.27, 0). Here k is in the reciprocal axes of the conventional cell."]}, "run_times": {"relaxation_and_ground_state": ["The learned potential PET-MAD, first guess at the structure, which DFT may not use (60 atoms): 26 s on 4 vCPUs (AMD EPYC).", "r²SCAN+rVV10 single point, 2 runs (60 atoms, 15 k-points, spin-polarised): 8 to 14 s each on 16 vCPUs.", "r²SCAN+rVV10 relaxation, 4 runs (60 atoms): from 16 s (15 k-points, 14 steps) to 30 s (15 k-points, 9 steps) on 16 vCPUs, summing to 83 s.", "r²SCAN+rVV10 single point with band energies, 3 runs (60 atoms, 15 k-points): from 6 s (bands at 15 k-points) to 22 s (bands at 33 k-points) on 16 vCPUs, summing to 39 s.", "Together these used 40 vCPU-minutes."]}}